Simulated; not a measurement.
{"property": "core-level binding energies and their shifts (XPS)", "surface": "bare Ru(0001)", "species": "AlMe2Cl (chlorodimethylaluminium), adsorbed whole. Its Al is bonded to 3 Ru of the surface; its Cl is bonded to 1 Ru of the surface; 2 of its C are each bonded to 1 Ru of the surface.", "structure_from": "r²SCAN+rVV10 in our DFT code relaxed it, after a search with a learned potential. It's the lowest structure found in which the adsorbate stays whole, but the search also met a lower product of a reaction. In that functional it lies at -2.27 eV from the clean slab and the free adsorbate.", "series": ["Core levels after adsorption of the methylaluminium chlorides on bare Ru(0001), changing the number of Cl", "Core levels after adsorption of compounds of Al on bare Ru(0001), changing the ligands", "Core levels after adsorption of AlMe2Cl on the close-packed faces of bare metals, changing the metal", "Core levels after adsorption of AlMe2Cl on the metals, nitrides and oxides that meet in selective deposition, changing the surface", "Core levels after adsorption of AlMe2Cl on Ru(0001), changing how the surface is ended"], "slab": "The slab was cut from the bulk crystal, with 4 atomic layers. The lowest 2 are held at the bulk's places. Here its cell has 64 Ru, Al, 2 C, 6 H and Cl in all, on 1.01 nm², which makes 0.99 of the added species per nm².", "definition": "A binding energy is the energy that takes one electron out of that atom's core shell, with the other electrons relaxed and the nuclei held, as in the main line of an X-ray photoelectron spectrum (XPS). It counts from the Fermi level. For a shift from a gas, the clean face's work function is added. A shift is this line less the other, so that a positive one is a higher binding energy. Its initial-state part is the change in the depth of the shell's Kohn–Sham level without a hole, and its final-state part is the rest, which is negative where the hole is better screened. Satellites, multiplets and vibrations are left out.", "method": "Plane-wave PAW DFT in VASP 6.6.1, in r²SCAN, RPBE and PBEsol, all on that one structure, with a cutoff of 450 eV, real-space projectors, Gaussian smearing of 0.15 eV, a shifted 3×3 mesh, and the Coulomb kernel cut off across the vacuum. The PAW files are Ru, Al_GW, C, H and Cl_GW. Each energy is the difference of two self-consistent total energies, with and without the hole (ΔSCF). The hole is spherical and has no spin, and the rest of the core is frozen. The runs have no spin. The electron goes to the Fermi level. Our own classical correction, for a charge and its mirror image with the calculated dipole, takes out the repulsion of the hole's periodic images. Charges are Bader's, from critic2, and count the hole's own. They're only a rough guide to a shift, since a hole makes its atom's basin swell, and the border between two atoms of one element moves easily. So a species' gain of Bader electrons overstates what the hole draws from the slab, most of all where its atom is bonded to the surface. A bond here is a distance within about 0.4 Å of the sum of two covalent radii.", "scale": "The calculation gives only differences, so each functional is made to match one measured line of each element, which no shift depends on: Al 2p3/2 at 72.7 eV from the Fermi level in aluminium (as given by Preobrajenski et al., 2021); Cl 2p3/2 at 207.39 eV in HCl gas (as given by Beach, 1985); C 1s at 290.84 eV in CH4 gas (as given by Wang and Chong, 2025); Ru 3d5/2 at 280 eV from the Fermi level in ruthenium (as given by the X-Ray Data Booklet).", "known_errors": "Our lab check was on faces of metals, clean and with atoms or small molecules. r²SCAN missed 19 measured shifts of the substrate's own top atoms by 0.07 eV on average, or 20% of their mean size (RPBE by 0.06 eV and PBEsol by 0.06 eV), and by 0.1 at most, and had the right sign in 15 of the 15 of 0.2 eV or more. It missed 34 binding energies by 0.20 eV on average, or 0.05% (RPBE by 0.26 eV and PBEsol by 0.27 eV), and by 0.7 at most. In a change of those from one species or surface to another it missed by 0.29 eV, or 23% of the changes' mean size. That met our own marks. It had no case like this one, with such a species on this sort of substrate, so these values' errors may be larger. The scale of Al is set in a metallic crystal, and carries over to other materials less well. On such scales r²SCAN's binding energies of gases were off from measurements by -0.1 to +0.1 eV for Sn, -1.2 to -0.3 eV for Ti, -1.1 to -0.3 eV for Cr, +0.3 to +0.4 eV for Fe and +0.2 to +0.9 eV for Co (at most 0.3%), and no other element was tested. A distance between such a line and another element's has that error too, and shifts between like compounds should be surer. On the molecules by which we chose the PAW files, r²SCAN's shifts differed on average from those of all-electron PySCF, whose whole core relaxes, by 0.15 eV for Al (6%; 6 molecules; 0.09 eV in the final-state part alone), 0.09 eV for Cl (3%; 7 molecules; 0.03 eV in the final-state part alone), 0.05 eV for C (1%; 10 molecules; 0.03 eV in the final-state part alone) and 0.34 eV for Ru (5%; 3 molecules; 0.07 eV in the final-state part alone). In tests on Al, Cu or Ru, a line moved by 0.02 eV on average and 0.07 at most with the holes twice as far apart, at the same coverage (6 holes, in PBEsol); by 0.01 eV on average and 0.02 at most with a finer k-mesh (6 holes, in PBEsol); by 0.04 eV on average and 0.14 at most with a cutoff of 600 eV and exact projectors (6 holes, in r²SCAN). At the top of a tall species the holes' distance moved one by 0.11 eV. No thicker slab of a metal was tested. No shift of a surface species from a free molecule was checked against measurements, and such a one also has the error of the face's vacuum level. The lines are for this coverage, and include the field of the species in the other cells. In three PBEsol tests outside metals, a quarter of the coverage moved a line by 0.14 to 0.37 eV, or 14 to 27% of the species' change to the vacuum level. A line also depends on its structure: bonds 0.02 Å shorter moved one molecule's Hf 4f by 0.22 eV.", "substrate": {"about": "Its own lines are of a hole in a supercell of 96 atoms of the bulk crystal, at the slab's calculated lattice. The scales' crystals have lattices of their own, so even a pure metal's line can differ a little from the one that sets its scale.", "binding_energy_eV": {"Ru 3d5/2": {"r²SCAN": 279.99, "RPBE": 280.0, "PBEsol": 279.99}}, "clean_face's_work_function_eV": {"r²SCAN": 5.05, "RPBE": 4.87, "PBEsol": 5.17}, "work_function_with_the_species_in_r²SCAN_eV": 4.35}, "lines": [{"line": "Al 2p3/2", "atom": "Al1", "which_is": "Al in AlMe2Cl, bonded to 2 C and Cl, and to 3 Ru of the surface", "atoms_like_it_with_itself": 1, "bond_lengths_ang": {"C": [2.0, 2.0], "Cl": [2.23], "surface Ru": [2.51, 2.51, 2.62]}, "height_over_the_clean_face's_outermost_heavy_atom_ang": 2.0, "binding_energy_eV": {"r²SCAN": 72.9, "RPBE": 72.88, "PBEsol": 72.81}, "shifts": [{"from": "free AlMe2Cl's Al bonded to 2 C and Cl", "eV": {"r²SCAN": -2.51, "RPBE": -2.59, "PBEsol": -2.39}, "initial-state_part_in_r²SCAN_eV": 0.57, "final-state_part_in_r²SCAN_eV": -3.08}], "in_r²SCAN": {"bader_charge_without_and_with_the_hole_e": [2.23, 1.76], "species'_gain_of_bader_electrons_with_the_hole": 1.16, "correction_for_the_hole's_images_already_included_eV": -0.01}}, {"line": "Cl 2p3/2", "atom": "Cl2", "which_is": "Cl in AlMe2Cl, bonded to Al, and to Ru of the surface", "atoms_like_it_with_itself": 1, "bond_lengths_ang": {"Al": [2.23], "surface Ru": [2.54]}, "height_over_the_clean_face's_outermost_heavy_atom_ang": 2.5, "binding_energy_eV": {"r²SCAN": 198.98, "RPBE": 198.97, "PBEsol": 198.96}, "shifts": [{"from": "free AlMe2Cl's Cl bonded to Al", "eV": {"r²SCAN": -1.32, "RPBE": -1.45, "PBEsol": -1.23}, "initial-state_part_in_r²SCAN_eV": 1.63, "final-state_part_in_r²SCAN_eV": -2.95}], "in_r²SCAN": {"bader_charge_without_and_with_the_hole_e": [-0.72, -0.1], "species'_gain_of_bader_electrons_with_the_hole": 0.5, "correction_for_the_hole's_images_already_included_eV": -0.02}}, {"line": "C 1s", "atom": "C3", "which_is": "C in AlMe2Cl, bonded to 3 H and Al, and to Ru of the surface", "atoms_like_it_with_itself": 2, "bond_lengths_ang": {"H": [1.09, 1.09, 1.11], "Al": [2.0], "surface Ru": [2.53]}, "height_over_the_clean_face's_outermost_heavy_atom_ang": 2.6, "binding_energy_eV": {"r²SCAN": 283.4, "RPBE": 283.44, "PBEsol": 283.46}, "shifts": [{"from": "free AlMe2Cl's C bonded to 3 H and Al", "eV": {"r²SCAN": -1.46, "RPBE": -1.57, "PBEsol": -1.36}, "initial-state_part_in_r²SCAN_eV": 1.43, "final-state_part_in_r²SCAN_eV": -2.89}], "in_r²SCAN": {"bader_charge_without_and_with_the_hole_e": [-0.71, -1.38], "species'_gain_of_bader_electrons_with_the_hole": 0.53, "correction_for_the_hole's_images_already_included_eV": -0.03}}, {"line": "Ru 3d5/2", "atom": "Ru4", "which_is": "surface Ru bonded to 9 Ru, and to Al and C of the species", "atoms_like_it_with_itself": 2, "bond_lengths_ang": {"Ru": "2.62 to 2.85", "species Al": [2.51], "species C": [2.53]}, "height_over_the_clean_face's_outermost_heavy_atom_ang": 0.1, "binding_energy_eV": {"r²SCAN": 279.7, "RPBE": 279.7, "PBEsol": 279.72}, "shifts": [{"from": "the substrate's own line", "eV": {"r²SCAN": -0.3, "RPBE": -0.29, "PBEsol": -0.27}, "initial-state_part_in_r²SCAN_eV": -0.28, "final-state_part_in_r²SCAN_eV": -0.02}], "in_r²SCAN": {"bader_charge_without_and_with_the_hole_e": [-0.17, -0.39], "correction_for_the_hole's_images_already_included_eV": 0.0}}, {"line": "Ru 3d5/2", "atom": "Ru5", "which_is": "surface Ru bonded to 9 Ru, and to Cl and Al of the species", "atoms_like_it_with_itself": 1, "bond_lengths_ang": {"Ru": "2.59 to 2.85", "species Cl": [2.54], "species Al": [2.62]}, "height_over_the_clean_face's_outermost_heavy_atom_ang": 0.0, "binding_energy_eV": {"r²SCAN": 279.72, "RPBE": 279.72, "PBEsol": 279.74}, "shifts": [{"from": "the substrate's own line", "eV": {"r²SCAN": -0.28, "RPBE": -0.27, "PBEsol": -0.25}, "initial-state_part_in_r²SCAN_eV": -0.26, "final-state_part_in_r²SCAN_eV": -0.02}], "in_r²SCAN": {"bader_charge_without_and_with_the_hole_e": [-0.11, -0.35], "correction_for_the_hole's_images_already_included_eV": 0.0}}], "agreement_of_the_functionals": {"shifts_whose_sign_they_agree_on": 5, "shifts_whose_sign_they_disagree_on": 0, "their_mean_span": "0.14 eV, or 12% of the shifts' mean size"}, "clean_face's_top_atoms'_binding_energies_in_r²SCAN_eV": ["Ru bonded to 9 Ru, 0.0 Å deep: 279.65", "Ru bonded to 12 Ru, 2.0 Å deep: 280.16"], "structure": {"about": "In Å, with z along the outward normal. The atoms with lines are numbered, and the rest of the species and the slab's nearest atoms follow.", "cell_ang": [[10.788, 0.0, 0.0], [-5.394, 9.343, 0.0], [0.0, 0.0, 20.0]], "atoms": ["Al1 0.00 0.00 0.00", "Cl2 1.87 -1.08 0.54", "C3 -1.59 -1.06 0.58", "Ru4 0.08 1.60 -1.93", "Ru5 1.50 -0.87 -1.96", "C 0.12 1.91 0.58", "H 0.15 2.85 -0.01", "H 1.04 1.93 1.18", "H -0.76 2.03 1.22", "H -2.14 -0.35 1.21", "H -1.16 -1.86 1.18", "H -2.39 -1.56 -0.01", "Ru -1.35 -0.87 -1.93", "Ru 1.42 -2.38 -4.07", "Ru 2.77 -0.04 -4.07", "Ru 1.44 3.88 -2.03", "Ru 2.76 6.15 -2.03", "Ru -1.27 2.29 -4.07", "Ru 1.43 2.29 -4.07", "Ru 0.07 -0.04 -4.01", "Ru -1.30 3.87 -2.03", "Ru 2.77 -3.18 -2.03", "Ru 4.14 -0.81 -2.03", "Ru 6.79 -0.81 -2.03", "Ru -2.66 1.53 -2.02", "Ru 2.81 1.54 -2.02", "Ru 0.07 -3.20 -2.02"]}, "run_times": ["the ground state of a slab in VASP, in PBEsol and then RPBE and then r²SCAN (74 atoms): 1,327 s on 16 vCPUs (AMD EPYC).", "a core hole of a slab in VASP, in PBEsol and then RPBE and then r²SCAN, 5 runs (74 atoms): 915 to 2,146 s each on 16 vCPUs (AMD EPYC)."]}